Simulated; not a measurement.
{"formula": "BiFeO3", "space_group": "R3m", "property": "vacancy", "of": {"defect": "Bi vacancy", "charge": 0}, "method": {"name": "r²SCAN+U (U = 2.5 eV on Fe) supercell, relaxed in a fixed cell", "program": "dft"}, "notes": ["Only the neutral defect was calculated, though in a crystal with a gap a charged one may cost less.", "The values leave out spin–orbit coupling.", "The remaining notes are on the crystal's structure and ground state.", "A real form can lie above another if it is made at high pressure or temperature. DFT can also misrank two forms, as r²SCAN puts rutile above anatase, and hcp Co above bcc.", "In our tests on oxides, the gap in r²SCAN with a U missed measured ones by 0.5 eV on average, and was about as often too wide as too narrow.", "r²SCAN+U can choose the wrong magnetic order, or give one to a crystal that really has none."], "values": {"formation_energy_with_its_atom_put_in_its_element_eV": null, "element_as": null, "change_of_net_moment_muB": null}, "structure": {"cell": {"a": 5.625, "c": 7.113}, "sites": [["Bi", "3a", 0, 0, 0], ["Fe", "3a", 0, 0, 0.4245], ["O", "9b", 0.1575, 0.8425, 0.2181]], "relaxed_in": "r²SCAN+U (U = 2.5 eV on Fe)", "starting_structure": "a calculated one from the Materials Project"}, "ground_state": {"method": "r²SCAN+U", "program": "dft", "energy_above_hull_meV_per_atom": 23, "magnetic_order": "antiferromagnetic"}, "notes_on_the_results": {"notes": ["Its energy isn't settled. The crystal itself has a lower form, into which the defect lets it relax. With the atom put back, the supercell of 80 atoms relaxes to 14 meV per atom under the crystal, or 1.14 eV in all. There O has moved furthest, by 0.34 Å, and to within 0.1 Å the space group is R3c. In a supercell of 80 atoms that repeats every 11.3 Å, the calculation gave 6.39 eV for the vacancy, against rhombohedral Bi (space group R-3m). The vacancy is set against the supercell relaxed without it, which lies 1.14 eV under the undistorted crystal. The cell's net moment changed by 1.00 μB. A lone vacancy's energy in this crystal may be very different, so nothing here counts as a value. A learned potential (PET-OMat) finds the crystal itself ready to distort, as DFT does, so DFT started from the undistorted crystal. There was no general search for other minima, and one may be lower. A further starting structure for DFT had a new bond between two of the vacancy's anions. That gave the lowest form. Its lead over the other forms may include the crystal's own gain.", "The remaining notes are on the crystal's structure and ground state.", "Another structure of this formula, a measured one (COD 2102909) in space group R3c, lies 20 meV per atom below the crystal."]}, "run_times": {"this_property": ["The learned potential PET-OMat, relaxations of a supercell with a vacancy (79 atoms, 1 defect position): 1.8 min on 16 vCPUs (AMD EPYC).", "r²SCAN+U relaxation in a fixed cell, 8 runs (9 k-points, spin-polarised): from 2.2 min (80 atoms, 6 steps) to 7.9 min (79 atoms, 17 steps) on 16 vCPUs (AMD EPYC), summing to 47 min.", "r²SCAN+U single point, 2 runs (10 atoms, spin-polarised): 9 s (72 k-points) and 11 s (128 k-points) on 4 vCPUs (AMD EPYC).", "r²SCAN+U single point, 2 runs (16 k-points, spin-polarised): 2.3 min (80 atoms) and 2.5 min (79 atoms) on 16 vCPUs (AMD EPYC).", "Together these used 14 vCPU-hours.", "Its runs, timed or not, include those on the perfect crystal, but not any shared ones behind its element's energy."]}}